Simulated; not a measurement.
{"material": "amorphous SiO₂/largely crystalline HfO₂ with an oxide layer of 75% Sr and 25% Al", "family": "dipole layers between amorphous silica and largely crystalline hafnia", "design": {"dopant": "Al", "codopant": "Sr", "share": 75}, "added_cations_1e14_per_cm2": {"Al": 1.81, "Sr": 5.44}, "method": "Learned potentials made this structure. NEP89 quenched the two films, and PET-MAD relaxed them, and then, with every mass set to 25 u, melted the middle of the stack at 5000 K, held it at 3200 K for 4.5 ps, cooled it to 1400 K in 9 ps and then to 100 K, and relaxed it. r²SCAN at 500 eV (PAW, Γ point, dipole correction) then relaxed it for up to 12 steps, towards 0.12 eV/Å. Atoms tagged 0 stayed where the potentials put them, and those tagged 2 moved as one body. The undoped stacks' and crystalline oxides' values were calculated beforehand in the DFT code, with the same PAW files. A threshold shift is the vacuum step of a blank, which is the same stack with a layer of HfO₂, less this stack's.", "check_against_measurements": "This method missed its check: for six elements, differences between mean shifts were 0.32 V off, where 0.25 was allowed and predicting no change gives 0.44. That supports a large change's direction, and not its size. The other quantities are unchecked. Measured with Al alone, in other stacks: +40 mV for each 10¹⁴/cm² (Suarez-Segovia et al., IEEE Electron Device Letters), and +0.12 V for 0.56 nm of its oxide (Zheng et al., IEEE Transactions on Electron Devices, 2022). Measured with Sr alone, in other stacks: the most negative of five caps of unknown dose (Kirsch et al., Applied Physics Letters, 2008), whose shifts were 0.25 to 0.6 V in size (Sivasubramani et al., VLSI Symposium 2007).", "limits": "There is no silicon channel, gate metal or fixed charge, and the layer was put at the interface by hand. The potentials have no explicit long-range electrostatics. PET-MAD's energies favour large dipoles more than r²SCAN's do, so it probably exaggerates differences between layers. The slab's free faces can set its gap. The melt's height is fixed by an assumed volume for each oxide, which the added thickness mostly repeats.", "note": "This is one small glass. Its step scatters from glass to glass by 0.6 to 1.2 V, depending on the layer, so only the mean of many is a prediction. A state's shares are as the DFT code divides it among the atoms, and another division would give other shares.", "zero_of_the_shifts": "The blank only adds HfO₂ to HfO₂, which should shift nothing, yet its vacuum step lies 0.26 ± 0.05 V from that of the stack with no layer, for an unknown cause. So the zero of these shifts is unsure by about that much, and those from the blank were mostly more negative than the measured ones.", "threshold_shift_of_all_cells_V": {"mean": -0.864, "standard_error": 0.083, "cells": 128, "mean_from_the_stack_with_no_layer": -0.599}, "r2SCAN": {"vacuum_step_hafnia_less_silica_eV": 0.517, "slab_gap_eV": 3.352, "highest_filled_state_shares": {"O": 0.95, "Si": 0.02, "Hf": 0.01, "Sr": 0.01, "Al": 0.0}, "lowest_empty_state_shares": {"O": 0.61, "Si": 0.36, "Hf": 0.0, "Sr": 0.02, "Al": 0.0}, "threshold_shift_V": -1.483, "largest_force_left_eV_per_angstrom": 0.1, "dopants": {"Al": {"effective_coordination_number": 4.42, "oxygen_bond_angstrom": 1.825, "share_of_its_oxygens_on_Si": 0.33, "share_of_its_oxygens_on_Hf": 0.78}, "Sr": {"effective_coordination_number": 5.05, "oxygen_bond_angstrom": 2.532, "share_of_its_oxygens_on_Si": 0.28, "share_of_its_oxygens_on_Hf": 0.83}}, "Si_O_Si_bridges": 42, "oxygens_on_one_Si": 12, "O_O_bonds": 0}, "HSE06_on_that_structure": {"vacuum_step_hafnia_less_silica_eV": 0.461, "slab_gap_eV": 4.312}, "structure_from_the_learned_potentials": {"cell_angstrom": [10.5, 10.5, 29.0], "elements": "O Si Si Si O O O Si O O O O O O O Si O O Si Si O O Si O O Si O O Si O Si O Si O Si O O O Si O O O O O Si Si O O O Si O O O O Si O O Si O O O O O Si O Si O Si Si Si O O O O Hf O O O Hf Hf O Hf O Hf Hf O O Hf O O O O Hf O O O O Hf Hf O O O Hf O O Hf O O O O Hf O Hf Hf O O Hf Hf Hf O O O O O O O O O Hf O O Hf Hf Hf Hf O O O O Hf O O O O O Sr O O Sr O O Al Sr O O Sr Sr Sr O O Al", "tags": "00010101100101010011101101110001011110000001000010010101011110101100010112121211111222221212111212222222112122211212121121221211112122121122211111111111111111111", "positions_angstrom": [[7.743, 0.365, 5.611], [9.655, 6.299, 8.23], [7.18, 1.645, 6.486], [8.487, 6.026, 10.925], [1.966, 5.513, 5.813], [2.877, 3.951, 9.775], [10.245, 7.582, 7.445], [1.953, 9.144, 10.344], [1.303, 0.018, 10.942], [6.762, 8.245, 5.417], [7.498, 1.3, 8.064], [9.479, 1.065, 10.292], [8.402, 5.485, 7.579], [4.941, 10.342, 12.647], [0.429, 5.288, 8.152], [9.298, 2.116, 14.844], [3.124, 0.401, 6.838], [3.268, 7.054, 7.576], [1.822, 8.067, 14.22], [4.462, 4.148, 12.785], [8.216, 4.491, 10.792], [9.973, 4.476, 5.86], [5.496, 6.57, 11.155], [7.086, 6.817, 11.218], [5.882, 6.712, 7.404], [0.612, 6.682, 11.778], [8.97, 9.976, 12.392], [7.419, 9.983, 10.097], [1.796, 0.036, 7.708], [5.55, 1.588, 6.287], [4.544, 6.226, 8.162], [0.999, 7.894, 10.749], [3.195, 3.532, 8.254], [9.18, 6.769, 9.658], [1.932, 3.932, 11.096], [7.798, 2.188, 14.182], [6.369, 10.29, 14.954], [1.057, 1.199, 8.602], [6.973, 10.341, 8.613], [4.412, 6.795, 5.277], [4.245, 4.676, 7.78], [9.366, 8.758, 5.426], [4.045, 2.17, 8.363], [5.163, 5.037, 11.565], [7.913, 9.271, 6.006], [8.308, 4.665, 6.182], [7.144, 5.593, 5.378], [2.264, 9.379, 8.753], [2.863, 3.908, 12.433], [2.872, 6.86, 5.998], [5.365, 10.351, 8.255], [4.792, 6.652, 9.7], [7.734, 9.245, 7.655], [3.362, 8.964, 11.068], [6.051, 6.814, 5.792], [1.02, 2.614, 10.929], [7.751, 3.126, 6.156], [8.338, 0.318, 11.2], [0.735, 9.277, 14.193], [5.016, 7.571, 12.322], [1.381, 6.904, 13.185], [1.903, 3.441, 7.242], [9.521, 6.52, 12.123], [0.908, 4.65, 6.719], [1.078, 5.286, 11.123], [4.194, 8.967, 12.452], [0.64, 10.018, 6.736], [0.274, 8.526, 6.245], [4.538, 0.976, 7.405], [0.572, 1.259, 10.177], [1.712, 7.989, 5.608], [7.247, 1.367, 11.719], [1.049, 7.779, 20.067], [2.086, 5.772, 21.901], [10.307, 2.216, 19.536], [10.059, 2.277, 21.695], [0.392, 1.577, 17.715], [2.086, 9.272, 21.904], [4.48, 2.294, 19.576], [6.139, 5.642, 18.979], [5.837, 3.955, 20.01], [7.287, 8.909, 16.12], [9.013, 5.972, 15.871], [3.552, 9.271, 23.302], [6.216, 0.528, 22.2], [7.332, 2.279, 21.902], [4.804, 5.777, 21.718], [6.216, 7.526, 22.2], [4.693, 1.847, 15.05], [4.847, 0.525, 23.674], [3.469, 8.338, 18.748], [7.662, 4.028, 23.718], [1.832, 9.449, 19.311], [8.461, 2.875, 18.772], [8.94, 0.428, 19.229], [7.329, 9.278, 21.905], [3.63, 0.326, 19.479], [3.552, 2.271, 23.302], [8.809, 2.276, 23.282], [10.101, 7.527, 23.649], [7.661, 0.529, 23.717], [10.057, 5.776, 21.695], [3.551, 5.771, 23.3], [4.804, 9.277, 21.718], [8.595, 8.352, 14.702], [5.264, 0.583, 16.469], [2.404, 7.521, 23.718], [8.856, 8.46, 17.394], [2.404, 4.021, 23.718], [4.847, 7.523, 23.675], [0.972, 0.522, 22.183], [3.37, 3.461, 18.603], [10.329, 7.26, 16.57], [0.972, 4.021, 22.18], [5.686, 9.159, 17.643], [2.404, 0.521, 23.723], [6.144, 1.301, 13.49], [8.809, 5.775, 23.282], [8.709, 4.584, 17.428], [0.109, 5.924, 17.871], [10.102, 4.023, 23.65], [5.662, 1.973, 17.94], [10.1, 0.526, 23.65], [4.847, 4.025, 23.676], [8.079, 5.844, 18.959], [4.805, 2.278, 21.719], [6.252, 0.552, 19.992], [7.488, 0.351, 17.178], [5.086, 9.344, 19.598], [3.64, 9.947, 16.284], [2.087, 2.27, 21.904], [4.144, 7.973, 16.773], [0.971, 7.522, 22.18], [8.808, 9.276, 23.282], [9.702, 0.081, 17.401], [7.331, 5.777, 21.903], [0.732, 9.214, 17.652], [4.472, 6.181, 17.769], [7.662, 7.526, 23.717], [6.216, 4.027, 22.201], [10.057, 9.276, 21.695], [5.837, 7.57, 15.688], [0.967, 0.563, 20.127], [0.798, 3.837, 20.059], [1.957, 7.444, 15.726], [7.171, 5.991, 14.334], [9.21, 3.135, 16.094], [6.131, 7.575, 20.003], [6.466, 3.105, 10.33], [4.835, 4.816, 14.167], [3.208, 8.764, 13.746], [9.516, 9.661, 13.998], [4.574, 3.999, 16.448], [0.15, 2.154, 13.994], [9.384, 0.415, 15.314], [2.184, 5.603, 19.228], [8.981, 7.855, 19.856], [2.182, 0.986, 14.316], [5.152, 2.73, 12.45], [6.732, 4.747, 17.139], [7.405, 1.339, 18.726]]}, "structure_after_r2SCAN": {"cell_angstrom": [10.5, 10.5, 29.0], "elements": "O Si Si Si O O O Si O O O O O O O Si O O Si Si O O Si O O Si O O Si O Si O Si O Si O O O Si O O O O O Si Si O O O Si O O O O Si O O Si O O O O O Si O Si O Si Si Si O O O O Hf O O O Hf Hf O Hf O Hf Hf O O Hf O O O O Hf O O O O Hf Hf O O O Hf O O Hf O O O O Hf O Hf Hf O O Hf Hf Hf O O O O O O O O O Hf O O Hf Hf Hf Hf O O O O Hf O O O O O Sr O O Sr O O Al Sr O O Sr Sr Sr O O Al", "tags": "00010101100101010011101101110001011110000001000010010101011110101100010112121211111222221212111212222222112122211212121121221211112122121122211111111111111111111", "positions_angstrom": [[7.743, 0.365, 5.611], [9.655, 6.299, 8.23], [7.18, 1.645, 6.486], [8.463, 6.128, 10.956], [1.966, 5.513, 5.813], [2.834, 3.966, 9.751], [10.245, 7.582, 7.445], [1.962, 9.14, 10.34], [1.221, -0.038, 10.911], [6.762, 8.245, 5.417], [7.498, 1.3, 8.064], [9.442, 1.08, 10.298], [8.402, 5.485, 7.579], [5.138, 10.133, 12.592], [0.429, 5.288, 8.152], [9.154, 2.032, 14.873], [3.124, 0.401, 6.838], [3.268, 7.054, 7.576], [1.823, 7.973, 14.234], [4.426, 4.082, 12.754], [8.206, 4.586, 10.874], [9.973, 4.476, 5.86], [5.457, 6.526, 11.179], [7.033, 6.883, 11.258], [5.882, 6.712, 7.404], [0.633, 6.662, 11.761], [9.01, 9.917, 12.371], [7.418, 9.984, 10.093], [1.796, 0.036, 7.708], [5.55, 1.588, 6.287], [4.544, 6.226, 8.162], [1.076, 7.836, 10.718], [3.195, 3.532, 8.254], [9.132, 6.803, 9.633], [1.887, 3.923, 11.072], [7.66, 2.074, 14.23], [6.207, 10.208, 14.993], [1.057, 1.199, 8.602], [6.973, 10.341, 8.613], [4.412, 6.795, 5.277], [4.245, 4.676, 7.78], [9.366, 8.758, 5.426], [4.045, 2.17, 8.363], [5.224, 4.97, 11.572], [7.913, 9.271, 6.006], [8.308, 4.665, 6.182], [7.144, 5.593, 5.378], [2.264, 9.379, 8.753], [2.84, 3.982, 12.374], [2.872, 6.86, 5.998], [5.365, 10.351, 8.255], [4.786, 6.614, 9.705], [7.734, 9.245, 7.655], [3.395, 9.04, 11.02], [6.051, 6.814, 5.792], [1.001, 2.594, 10.907], [7.751, 3.126, 6.156], [8.331, 0.294, 11.228], [0.518, 8.927, 14.461], [4.814, 7.432, 12.341], [1.444, 6.826, 13.154], [1.903, 3.441, 7.242], [9.536, 6.642, 12.102], [0.908, 4.65, 6.719], [0.976, 5.243, 11.088], [4.149, 8.925, 12.44], [0.64, 10.018, 6.736], [0.274, 8.526, 6.245], [4.538, 0.976, 7.405], [0.544, 1.236, 10.179], [1.712, 7.989, 5.608], [7.249, 1.323, 11.785], [0.883, 7.687, 20.015], [1.909, 5.686, 21.857], [10.186, 2.128, 19.492], [9.882, 2.191, 21.65], [0.276, 1.417, 17.613], [1.91, 9.187, 21.86], [4.325, 2.196, 19.542], [6.018, 5.562, 18.969], [5.664, 3.874, 19.961], [7.095, 8.79, 16.088], [8.904, 5.938, 15.838], [3.376, 9.186, 23.257], [6.04, 0.443, 22.155], [7.155, 2.194, 21.858], [4.627, 5.692, 21.673], [6.04, 7.44, 22.156], [4.596, 1.766, 15.086], [4.67, 0.44, 23.63], [3.33, 8.228, 18.768], [7.486, 3.943, 23.674], [1.69, 9.346, 19.285], [8.354, 2.805, 18.736], [8.785, 0.378, 19.247], [7.152, 9.192, 21.86], [3.492, 0.238, 19.412], [3.375, 2.185, 23.257], [8.632, 2.191, 23.238], [9.925, 7.441, 23.605], [7.484, 0.444, 23.673], [9.881, 5.69, 21.65], [3.374, 5.686, 23.255], [4.627, 9.191, 21.674], [8.319, 8.275, 14.607], [5.132, 0.501, 16.506], [2.227, 7.435, 23.674], [8.726, 8.37, 17.337], [2.228, 3.936, 23.673], [4.671, 7.437, 23.631], [0.796, 0.436, 22.138], [3.202, 3.307, 18.511], [10.238, 7.229, 16.498], [0.796, 3.936, 22.136], [5.559, 9.064, 17.626], [2.227, 0.435, 23.678], [6.004, 1.21, 13.519], [8.632, 5.69, 23.238], [8.598, 4.552, 17.405], [0.042, 5.897, 17.785], [9.926, 3.938, 23.606], [5.563, 1.922, 17.933], [9.923, 0.44, 23.606], [4.671, 3.939, 23.632], [7.97, 5.73, 18.968], [4.628, 2.193, 21.674], [6.096, 0.474, 19.951], [7.357, 0.268, 17.182], [4.947, 9.253, 19.572], [3.478, 9.882, 16.38], [1.91, 2.184, 21.86], [3.991, 7.842, 16.792], [0.795, 7.437, 22.136], [8.631, 9.19, 23.238], [9.471, -0.061, 17.439], [7.154, 5.691, 21.859], [0.613, 9.128, 17.588], [4.338, 6.075, 17.781], [7.486, 7.44, 23.672], [6.04, 3.942, 22.156], [9.881, 9.19, 21.65], [5.659, 7.453, 15.665], [0.819, 0.469, 20.069], [0.648, 3.755, 19.994], [2.119, 7.32, 15.705], [7.036, 5.9, 14.328], [9.055, 3.059, 16.115], [6.0, 7.484, 19.954], [6.561, 3.083, 10.415], [4.796, 4.719, 14.151], [3.057, 8.862, 13.668], [9.382, 9.518, 14.01], [4.481, 3.926, 16.421], [0.039, 2.1, 14.099], [9.307, 0.301, 15.326], [2.074, 5.519, 19.214], [8.842, 7.719, 19.847], [1.63, 0.876, 15.428], [5.078, 2.648, 12.417], [6.628, 4.73, 17.101], [7.254, 1.298, 18.715]]}, "run_times": ["melt and quench of 2 cells with the learned potential PET-MAD, 64 runs (161 atoms): 2,512 to 5,317 s each on 4 vCPUs (AMD EPYC, Intel Xeon).", "r²SCAN relaxation, 128 runs (161 atoms): 124 to 1,238 s each on 16 vCPUs (AMD EPYC, Intel Xeon).", "HSE06 single point, 4 runs (161 atoms): 548 to 778 s each on 16 vCPUs (AMD EPYC, Intel Xeon)."]}